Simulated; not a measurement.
{"formula": "La4AuO4I3", "space_group": "Amm2", "property": "orbital make-up of the electronic states", "method": {"name": "r²SCAN+rVV10, with Löwdin's projections of the states", "program": "our DFT code", "known_error": "In our tests on 61 crystals, our DFT code and VASP agreed within 0.05 eV on a centre and 1 point on a share nine times in ten, but another choice of orbitals often changes a share by 10 to 60% of itself, and typically moves a centre by 0.1 eV, or by 0.3 for an early metal's d and 0.7 for a metal's p."}, "notes": ["Our DFT code projects the states on free atoms' orbitals, made orthogonal by Löwdin's method, and our own script averages over energy, so counts and shares are approximate.", "A shell's centre is the mean energy of the middle 80% of its filled states, over all its element's atoms, and its marks are the means around their 10% and 90% points. Its count includes its share of the bonds, so a formally empty shell has one too.", "What a shell has below the lowest energy that is counted, as in the 2s bands of N, O and F, is left out, so its count can be short.", "Energies are from the valence-band top, and states are counted down to −12 eV. A shell may have gaps between its marks, so its centre is a mean and needn't be a level. Weight in a distant band can pull a mark far out, and the centre too.", "The shares of the highest filled and the lowest empty state are means over any states that are degenerate with them. Those within 0.3 eV can differ, since a flatter band nearby can outweigh that state.", "The d shell of La is wide enough to take in part of the neighbours' states, so its weight in the filled states can be too high.", "The f shell of La is empty in the free atom, so its count is mixed in from other states, and its weight in the filled states depends much on the projection.", "r²SCAN puts the empty f levels of La too low, so their share of the lowest empty states can be too high.", "These states are calculated without spin–orbit coupling, which would split Au 5d and I 5p.", "The remaining notes are on the crystal's structure and ground state.", "In our tests on compounds of Rh, Ir, Pd, Pt or Au with oxygen or a halogen, the gap in r²SCAN+rVV10 was typically 30 to 50% narrower than HSE06's, which may itself be too wide.", "With spin–orbit coupling a gap in r²SCAN+rVV10 is usually too narrow, so it needn't be nearer the real one than the gap without."], "caution": "Some of these results are doubtful; see the notes after them.", "values": {"filled_shells": {"La 5d": {"electrons_per_atom": 1.3, "centre_eV": -2.65, "lower_mark_eV": -4.5, "upper_mark_eV": -1.1}, "La 4f": {"electrons_per_atom": 0.2, "centre_eV": -1.8, "lower_mark_eV": -3.0, "upper_mark_eV": -0.5}, "Au 5d": {"electrons_per_atom": 9.8, "centre_eV": -1.69, "lower_mark_eV": -2.3, "upper_mark_eV": -1.2}, "O 2p": {"electrons_per_atom": 4.7, "centre_eV": -2.36, "lower_mark_eV": -3.2, "upper_mark_eV": -1.3}, "I 5p": {"electrons_per_atom": 5.3, "centre_eV": -1.61, "lower_mark_eV": -3.1, "upper_mark_eV": -0.5}}, "shares_within_0.3_eV_of_the_valence_band_top_percent": {"I 5p": 25, "O 2p": 12, "La 5d": 12, "La 4f": 3, "Au 5d": 2, "the rest": 47}, "shares_within_0.3_eV_of_the_conduction_band_bottom_percent": {"La 5d": 42, "La 4f": 12, "O 2p": 3, "Au 5d": 1, "I 5p": 1, "the rest": 41}, "shares_of_the_highest_filled_state_percent": {"I 5p": 26, "O 2p": 14, "La 5d": 6, "Au 5d": 3, "La 4f": 3, "the rest": 48}, "shares_of_the_lowest_empty_state_percent": {"La 5d": 43, "La 4f": 8, "Au 5d": 1, "O 2p": 1, "I 5p": 1, "the rest": 46}}, "structure": {"cell": {"a": 4.148, "b": 8.301, "c": 16.846}, "sites": [["La", "2a", 0, 0, 0], ["La", "2a", 0, 0, 0.4945], ["La", "4e", 0.5, 0.2436, 0.6381], ["Au", "2a", 0, 0, 0.7369], ["O", "2b", 0.5, 0, 0.0691], ["O", "2b", 0.5, 0, 0.5626], ["O", "4d", 0, 0.2466, 0.5659], ["I", "2a", 0, 0, 0.2406], ["I", "4e", 0.5, 0.2379, 0.885]], "relaxed_in": "r²SCAN+rVV10", "starting_structure": "a calculated one, made by putting other elements into a structure from the Materials Project or the Crystallography Open Database and relaxing it with the learned potential PET-OMat"}, "ground_state": {"method": "r²SCAN+rVV10", "program": "our DFT code", "energy_above_hull_meV_per_atom": 41, "magnetic_order": "none"}, "notes_on_the_results": {"notes": ["The rest of the states lies in shells that aren't named, such as most elements' outer s, or in no orbital, as between the atoms. At the valence-band top and conduction-band bottom it is so large that the named shells are a poor description. Most metals' empty p shells aren't projected on, so their neighbours' counts and shares take in part of that weight."]}, "run_times": {"this_property": ["Our DFT code, r²SCAN+rVV10 single point with density of states (12 atoms, 96 k-points, 896-point k-mesh for the density of states): 2.1 min on 16 vCPUs (Intel Xeon)."]}}